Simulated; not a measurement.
{"formula": "MgCd4O5", "space_group": "I4/mmm", "property": "phonon spectrum", "method": {"name": "harmonic phonons by finite displacements in r²SCAN", "program": "Our DFT code for the forces and phonopy 4.13 for the interpolation, with our own scripts for the force constants and sums", "known_error": "In our tests of r²SCAN, 11 of 136 crystals with a measured structure had an imaginary mode, and in 7 crystals whose lowest mode was at 20i to 73i cm⁻¹, VASP's lay within 9 cm⁻¹ of it."}, "notes": ["The LO–TO splitting is from Born charges and ε∞ found by perturbation theory in our DFT code with r²SCAN.", "The optical frequencies at Γ are without the shift of the longitudinal modes.", "The zone's boundary is listed only where a wave doubles the cell.", "The dispersion's lines are in the reciprocal axes of the conventional cell, and run from Γ up to the wave that doubles the primitive cell. A point with * is interpolated, which is least sure for the lowest branches, and can make a real mode imaginary. At ζ = 0 the longitudinal modes have their shift for that direction. On a superlattice under 10 Å across, a low mode with * can be off by half or more, as one was in our test of HfVGe. Here the interpolation may well make the lowest modes too soft.", "A negative frequency is an imaginary one.", "Wavevectors q are in the reciprocal axes of the conventional cell.", "The remaining notes are on the crystal's structure and ground state.", "Another structure of this formula, one from Alexandria in space group I4/m, lies 15 meV per atom below the crystal.", "The gap of an oxide of Zn, Cd, In or tetravalent Sn in r²SCAN is often half the real one."], "caution": "Some of these results are doubtful; see the notes after them.", "values": {"has_imaginary_modes": null, "highest_frequency_cm-1": 613, "optical_frequencies_at_gamma_cm-1": [-11, -11, 70, 70, 71, 71, 96, 96, 132, 138, 167, 171, 171, 252, 295, 311, 311, 334, 334, 356, 356, 358, 358, 383, 417, 425, 573], "highest_longitudinal_frequency_at_gamma_cm-1": 613, "frequencies_at_zone_boundary_cm-1": {"q = (0, 0, 1)": [-10, -10, 39, 39, 40, 40, 76, 78, 87, 87, 91, 91, 152, 171, 171, 174, 280, 310, 310, 336, 336, 352, 352, 360, 360, 396, 397, 434, 440, 613], "q = (1/2, 1/2, 0)": [81, 81, 101, 106, 112, 112, 122, 127, 129, 144, 145, 152, 156, 156, 256, 306, 314, 318, 331, 334, 335, 373, 378, 398, 406, 413, 420, 429, 431, 490], "q = (1/2, 0, 1/2)": [101, 101, 101, 106, 118, 118, 118, 119, 119, 124, 165, 188, 200, 201, 205, 239, 239, 267, 269, 286, 289, 296, 322, 333, 390, 398, 461, 461, 488, 536]}, "dispersion_cm-1": {"(ζ, 0, 0)": {"ζ = 0": [-11, 0, 0, 0, 70, 70, 70, 71, 96, 96, 130, 132, 138, 167, 171, 180, 252, 295, 311, 334, 334, 346, 356, 356, 358, 383, 417, 425, 496, 573], "ζ = 1/2*": [101, 101, 101, 106, 118, 118, 118, 119, 119, 124, 165, 187, 201, 202, 204, 239, 239, 257, 280, 286, 289, 295, 322, 331, 392, 396, 460, 462, 488, 536], "ζ = 1": [-10, -10, 39, 39, 40, 40, 76, 78, 87, 87, 91, 91, 152, 171, 171, 174, 280, 310, 310, 336, 336, 352, 352, 360, 360, 396, 397, 434, 440, 613]}, "(ζ, ζ, 0)": {"ζ = 0": [-11, 0, 0, 0, 70, 70, 70, 71, 96, 96, 130, 132, 138, 167, 171, 180, 252, 295, 311, 334, 334, 346, 356, 356, 358, 383, 417, 425, 496, 573], "ζ = 1/4*": [77, 81, 98, 100, 106, 107, 109, 117, 133, 135, 157, 164, 173, 182, 240, 261, 269, 274, 292, 317, 335, 349, 355, 366, 378, 389, 416, 433, 451, 528], "ζ = 1/2": [81, 81, 101, 106, 112, 112, 122, 127, 129, 144, 145, 152, 156, 156, 256, 306, 314, 318, 331, 334, 335, 373, 378, 398, 406, 413, 420, 429, 431, 490]}, "(0, 0, ζ)": {"ζ = 0": [-11, -11, 0, 0, 0, 70, 70, 71, 71, 96, 96, 134, 138, 167, 171, 171, 281, 311, 311, 334, 334, 356, 356, 358, 358, 383, 417, 425, 441, 613], "ζ = 1/2*": [-11, -11, 20, 20, 39, 56, 56, 81, 81, 94, 94, 110, 149, 170, 171, 171, 281, 310, 310, 335, 335, 354, 354, 359, 359, 387, 409, 431, 441, 613], "ζ = 1": [-10, -10, 39, 39, 40, 40, 76, 78, 87, 87, 91, 91, 152, 171, 171, 174, 280, 310, 310, 336, 336, 352, 352, 360, 360, 396, 397, 434, 440, 613]}}, "density_of_states": {"bin_width_cm-1": 40, "percent_of_modes": [1, 4, 21, 13, 9, 2, 8, 11, 10, 7, 6, 5, 2, 2, 0, 0], "percent_imaginary": "<0.1"}, "mean_frequency_cm-1": null, "zero_point_energy_meV_per_atom": null, "vibrational_entropy_J_per_K_mol_atoms": null, "isochoric_heat_capacity_J_per_K_mol_atoms": null}, "structure": {"cell": {"a": 3.281, "c": 23.119}, "sites": [["Mg", "2a", 0, 0, 0], ["Cd", "4e", 0, 0, 0.1977], ["Cd", "4e", 0, 0, 0.4029], ["O", "2b", 0, 0, 0.5], ["O", "4e", 0, 0, 0.0924], ["O", "4e", 0, 0, 0.3008]], "relaxed_in": "r²SCAN", "starting_structure": "a calculated one from the Alexandria database"}, "ground_state": {"method": "r²SCAN", "program": "our DFT code", "energy_above_hull_meV_per_atom": 60, "magnetic_order": "none"}, "notes_on_the_results": {"notes": ["The force constants are from frozen waves at 4 distinct wavevectors, on a superlattice that is at least 6 Å across. One more wave was calculated, where the interpolation was imaginary.", "It isn't settled whether any mode is imaginary. The lowest calculated mode is 11i cm⁻¹ at Γ. That mode's stiffness is within the calculation's noise of zero. It has 54% of its kinetic energy on O and 45% on Mg, and moves the atoms mostly perpendicular to c. O moves furthest.", "The sums over the modes don't count as values, since they need every mode to be real, which is in doubt. With every imaginary mode taken as a real one of the same size, the sums over the zone give a mean frequency of 245 cm⁻¹, a zero-point energy of 45.5 meV per atom, and at 298 K an entropy of 26.8 and a heat capacity of 21.7 J/(K·mol of atoms)."]}, "run_times": {"this_property": ["Our DFT code, r²SCAN single point (10 atoms, 648 k-points): 17 s on 4 vCPUs (AMD EPYC).", "Our DFT code, r²SCAN single point, 45 runs: from 19 s (10 atoms, 648 k-points) to 69 s (30 atoms, 169 k-points) on 16 vCPUs (AMD EPYC), summing to 30 min.", "Our DFT code, r²SCAN DFPT permittivity and Born charges with their ground state (10 atoms, 200 k-points, further k-points of its own for the field's response): 36 s on 16 vCPUs (AMD EPYC).", "phonopy, phonon spectrum and thermal properties from given force constants (10 atoms): 3 s on 4 vCPUs (Intel Xeon).", "phonopy, phonon density of states from given force constants (10 atoms): 2 s on 4 vCPUs (Intel Xeon).", "phonopy, phonon dispersion from given force constants (10 atoms): 1 s on 4 vCPUs (Intel Xeon).", "Together these used 8.3 vCPU-hours."]}}